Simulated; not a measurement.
{"material": "amorphous Y₂Zr₂O₇ on monolayer WSe₂", "family": "amorphous insulators on monolayer channels", "design": {"channel": "WSe2", "host": "Zr", "guest": "Y", "share": 0.5, "nitrogen": 0}, "what": "one periodic stack of amorphous Y₂Zr₂O₇ and monolayer WSe₂, with two interfaces", "formula": "W12Y22Zr22H8O81Se24", "method": "A stack is periodic, with one perfect trigonal prismatic sheet of 12 formula units between the two faces of a film of the insulator. The film was melted and quenched alone by the learned potential PET-MAD, with every mass set to 25 u, and four hydrogens on each face, which extra anions balance (two H₂O in an oxide). Restraints kept it within 21 Å, the anions apart, and each hydrogen on an anion near its face. That potential, with D3's dispersion, laid the sheet on the film and set the stack's height. Then r²SCAN+rVV10 relaxed its atoms for up to about eight steps at Γ, and r²SCAN at one other k-point lined up the sheet and the film's middle by the potentials at their atoms. The insulator's edges are medians over 6 cells of the glass alone, which PET-MAD quenched and r²SCAN relaxed. They are from PBE0 with 1/ε∞ of exact exchange, in one snapshot of PET-MAD's zero-point and 300 K vibrations. The sheet is cut from the 2H crystal, as r²SCAN+rVV10 relaxes that. Its edges are the free sheet's in HSE06, each moved as spin–orbit coupling moves r²SCAN's. The code is our DFT code, but for the crystal, the spin–orbit shifts and the glass's ε∞, which are VASP's.", "check_against_measurements": {"summary": "This method failed its check, against 20 barriers for holes by photoemission on MoS₂ and WS₂ of one or more layers. A change of insulator was 1.31 eV off (root mean square), where 0.5 was allowed and predicting no change gives 1.28. The values were 1.0 eV off, and the worst, one each of TiO₂ and ZnO, 2.5 eV. Three changes of channel on silica were 0.95 eV off, against 0.57. Six conduction edges by internal photoemission were from 0.4 eV too low to 1.4 eV too high. These figures are from before hydrogen was tethered to the anions in the melt. The channel's gap, which the barrier for electrons subtracts, is unchecked, as are the density, the permittivity and the bonds.", "properties": {}}, "caveats": ["The barriers rest on the dipoles of the film's faces, which the potential and the assumed amount of hydrogen set, and the standard errors leave that out. The potential feels no long-range field, and nothing keeps a film unpolarised. So a stack's barriers are for the film's middle, between faces whose own can differ by 2 eV. An insulator that is grown on a sheet may meet it quite differently, and its screening of the sheet's gap isn't included.", "A stack has a gap if r²SCAN gives it over 0.3 eV at its one k-point. The others are averaged in, and the mean is unsound if they are the majority.", "By our own rule, a cell is partly crystallised if its cations' strongest Bragg peak is over half a perfect crystal's. Glassy ones have 0.15 to 0.4 of it, and some lie between.", "The hybrid's gaps of these glasses can miss those of real films by about 2 eV either way. Silica's is 9.9 eV against a measured 8.9 (Afanas'ev and Stesmans, 2000).", "The quick quench leaves defects in some films, such as molecules of water, or silicon with under four anions."], "this_stack": {"electron_barrier_ev": 2.135, "hole_barrier_ev": 1.828, "r2scan_gap_at_one_k_point_ev": 2.268}, "mean_of_all_stacks": {"electron_barrier_ev": 1.935, "hole_barrier_ev": 2.029, "percent_with_a_gap": 100.0}, "partly_crystallised": false, "strongest_bragg_peak_of_the_cations": 0.414, "closest_pair_across_without_hydrogen": {"atoms": "Se–Zr", "angstrom": 2.96}, "hydrogens_on_no_anion": 0, "oxygens_with_two_or_more_hydrogens": 0, "quench_ps": 14.4, "structure_from_learned_potential": {"lattice_angstrom": [[11.424, 0.0, 0.0], [-5.712, 9.894, 0.0], [0.0, 0.0, 24.352]], "sites_fractional": [["W", 0.182, 0.6954, 0.0678], ["Se", 0.8488, 0.3616, 0.9988], ["Se", 0.8499, 0.3666, 0.1327], ["W", 0.3489, 0.0285, 0.0686], ["Se", 0.0174, 0.6975, 0.9986], ["Se", 0.0134, 0.6963, 0.1346], ["W", 0.1821, 0.1951, 0.0681], ["Se", 0.8505, 0.8635, 0.9994], ["Se", 0.8484, 0.8615, 0.1358], ["W", 0.3476, 0.5275, 0.0677], ["Se", 0.0157, 0.1949, 0.9994], ["Se", 0.0147, 0.1954, 0.1357], ["W", 0.5154, 0.8629, 0.068], ["Se", 0.1814, 0.5284, 0.9997], ["Se", 0.1825, 0.5281, 0.136], ["W", 0.5152, 0.3615, 0.0681], ["Se", 0.1839, 0.0296, 0.9996], ["Se", 0.1823, 0.0292, 0.1368], ["W", 0.6837, 0.6954, 0.0671], ["Se", 0.3483, 0.3612, 0.9996], ["Se", 0.3489, 0.3622, 0.1365], ["W", 0.8489, 0.0287, 0.0678], ["Se", 0.5151, 0.6958, 0.0002], ["Se", 0.5168, 0.695, 0.1355], ["W", 0.681, 0.1948, 0.0673], ["Se", 0.3484, 0.862, 1.0], ["Se", 0.3488, 0.8608, 0.1367], ["W", 0.8483, 0.5312, 0.0659], ["Se", 0.5144, 0.1943, 0.9997], ["Se", 0.5162, 0.1958, 0.1368], ["W", 0.0165, 0.864, 0.0675], ["Se", 0.6802, 0.5275, 0.9985], ["Se", 0.6827, 0.5292, 0.1355], ["W", 0.0165, 0.3622, 0.0672], ["Se", 0.6826, 0.0289, 0.9997], ["Se", 0.6818, 0.0287, 0.1358], ["Zr", 0.4344, 0.9297, 0.5305], ["Zr", 0.5809, 0.2735, 0.4581], ["O", 0.7488, 0.6213, 0.7226], ["Y", 0.6803, 0.7643, 0.7549], ["O", 0.7787, 0.0095, 0.5839], ["O", 0.5735, 0.9778, 0.3258], ["O", 0.5245, 0.5776, 0.5206], ["Zr", 0.3197, 0.4582, 0.7591], ["O", 0.8913, 0.2604, 0.7803], ["Y", 0.8984, 0.5447, 0.4086], ["O", 0.0285, 0.7124, 0.7492], ["Y", 0.1856, 0.8922, 0.4518], ["Zr", 0.5226, 0.983, 0.8097], ["Y", 0.1157, 0.4575, 0.6536], ["O", 0.5098, 0.1596, 0.8237], ["Y", 0.9091, 0.6053, 0.6676], ["O", 0.3376, 0.1866, 0.5923], ["O", 0.1285, 0.6671, 0.6455], ["O", 0.9499, 0.454, 0.7155], ["O", 0.1396, 0.068, 0.779], ["O", 0.8116, 0.6371, 0.3347], ["O", 0.249, 0.8757, 0.2751], ["O", 0.8722, 0.1729, 0.4945], ["Y", 0.0745, 0.6316, 0.5525], ["Y", 0.995, 0.403, 0.3027], ["O", 0.337, 0.9074, 0.7837], ["O", 0.533, 0.2258, 0.2952], ["O", 0.2229, 0.9514, 0.6977], ["O", 0.6894, 0.395, 0.7722], ["O", 0.5226, 0.4439, 0.2534], ["O", 0.4307, 0.6898, 0.262], ["Y", 0.0237, 0.1737, 0.764], ["O", 0.4941, 0.5748, 0.7116], ["O", 0.8751, 0.8062, 0.7989], ["O", 0.2259, 0.8688, 0.5485], ["Zr", 0.4794, 0.9538, 0.4046], ["O", 0.3296, 0.991, 0.3815], ["O", 0.0823, 0.2594, 0.2709], ["Zr", 0.8239, 0.7853, 0.4171], ["Y", 0.3121, 0.0863, 0.3085], ["O", 0.1715, 0.296, 0.5017], ["O", 0.6179, 0.7358, 0.4273], ["O", 0.3011, 0.2635, 0.3467], ["O", 0.0275, 0.1687, 0.4009], ["Y", 0.1768, 0.975, 0.6118], ["Zr", 0.2477, 0.7752, 0.7152], ["O", 0.5887, 0.9605, 0.4755], ["Y", 0.2178, 0.5978, 0.4129], ["O", 0.5395, 0.5689, 0.3444], ["Zr", 0.6753, 0.1793, 0.3106], ["O", 0.534, 0.9229, 0.8868], ["O", 0.5422, 0.8125, 0.7967], ["O", 0.1087, 0.6629, 0.352], ["O", 0.6394, 0.3507, 0.5415], ["O", 0.9082, 0.9839, 0.7146], ["O", 0.1589, 0.3262, 0.7086], ["Zr", 0.859, 0.2367, 0.4212], ["O", 0.8559, 0.1861, 0.3391], ["O", 0.7208, 0.7355, 0.5878], ["O", 0.7921, 0.3526, 0.4651], ["O", 0.5011, 0.2157, 0.6938], ["O", 0.4107, 0.823, 0.6774], ["O", 0.9935, 0.4221, 0.5803], ["O", 0.5985, 0.4012, 0.3953], ["O", 0.0652, 0.5999, 0.2511], ["O", 0.635, 0.0733, 0.7415], ["Zr", 0.6394, 0.454, 0.314], ["Zr", 0.852, 0.9134, 0.6313], ["O", 0.4772, 0.5614, 0.8224], ["O", 0.1627, 0.0684, 0.4638], ["O", 0.0015, 0.7969, 0.4019], ["Y", 0.3555, 0.4518, 0.2936], ["O", 0.7838, 0.2062, 0.6524], ["Zr", 0.5087, 0.7405, 0.875], ["Zr", 0.2805, 0.7167, 0.2919], ["Y", 0.5001, 0.6553, 0.6271], ["O", 0.9673, 0.5291, 0.8429], ["Zr", 0.5187, 0.527, 0.43], ["O", 0.005, 0.4173, 0.3984], ["Y", 0.8478, 0.6013, 0.8046], ["O", 0.7451, 0.5963, 0.4653], ["O", 0.5385, 0.4543, 0.6182], ["O", 0.324, 0.4731, 0.4203], ["O", 0.9727, 0.8279, 0.6571], ["Zr", 0.0424, 0.4584, 0.7915], ["Zr", 0.7558, 0.2795, 0.7224], ["O", 0.0705, 0.6395, 0.4664], ["O", 0.2112, 0.5173, 0.3192], ["O", 0.0817, 0.9939, 0.3062], ["O", 0.3124, 0.6204, 0.8875], ["Y", 0.611, 0.9882, 0.6527], ["Zr", 0.5803, 0.4379, 0.7107], ["Zr", 0.0207, 0.89, 0.7406], ["O", 0.3935, 0.762, 0.364], ["Zr", 0.7005, 0.5625, 0.5489], ["O", 0.2226, 0.5847, 0.7429], ["Y", 0.3425, 0.3741, 0.5535], ["O", 0.797, 0.3954, 0.3282], ["O", 0.797, 0.9603, 0.2655], ["Zr", 0.5281, 0.2531, 0.612], ["Zr", 0.229, 0.2503, 0.4262], ["Zr", 0.9631, 0.0747, 0.3237], ["O", 0.1614, 0.3755, 0.8157], ["O", 0.4459, 0.0813, 0.4777], ["O", 0.4956, 0.8176, 0.5731], ["O", 0.2954, 0.5011, 0.608], ["O", 0.6424, 0.1651, 0.3991], ["O", 0.8588, 0.8851, 0.4857], ["O", 0.718, 0.4043, 0.6602], ["O", 0.6773, 0.721, 0.8832], ["Y", 0.0027, 0.0908, 0.5116], ["Y", 0.0306, 0.7751, 0.3084], ["Y", 0.8044, 0.248, 0.5612], ["O", 0.8873, 0.6188, 0.5751], ["O", 0.0352, 0.0398, 0.5933], ["O", 0.8163, 0.9074, 0.3614], ["Y", 0.6023, 0.797, 0.3204], ["O", 0.3331, 0.8096, 0.4612], ["Y", 0.6513, 0.828, 0.5134], ["O", 0.6658, 0.8366, 0.6748], ["O", 0.8063, 0.2354, 0.2433], ["O", 0.5491, 0.0915, 0.5867], ["O", 0.4266, 0.3301, 0.4712], ["Y", 0.3475, 0.1174, 0.7595], ["O", 0.4007, 0.3355, 0.7574], ["H", 0.7853, 0.006, 0.2345], ["H", 0.0599, 0.2364, 0.2326], ["H", 0.0593, 0.6034, 0.2117], ["H", 0.7835, 0.2682, 0.2109], ["H", 0.5813, 0.2528, 0.8162], ["H", 0.4922, 0.4992, 0.8436], ["H", 0.2636, 0.5233, 0.879], ["H", 0.7571, 0.784, 0.9034]]}, "structure_after_r2scan": {"lattice_angstrom": [[11.424, 0.0, 0.0], [-5.712, 9.894, 0.0], [0.0, 0.0, 24.352]], "sites_fractional": [["W", 0.1799, 0.7172, 0.0598], ["Se", 0.8453, 0.3832, 0.9913], ["Se", 0.8463, 0.3865, 0.1275], ["W", 0.3457, 0.0497, 0.0603], ["Se", 0.013, 0.7177, 0.9909], ["Se", 0.0122, 0.718, 0.1279], ["W", 0.1796, 0.217, 0.0601], ["Se", 0.846, 0.8845, 0.9911], ["Se", 0.8459, 0.8829, 0.1288], ["W", 0.345, 0.5488, 0.0598], ["Se", 0.0119, 0.2164, 0.9916], ["Se", 0.0124, 0.2166, 0.1286], ["W", 0.5128, 0.8853, 0.0596], ["Se", 0.1777, 0.5491, 0.9916], ["Se", 0.1802, 0.55, 0.1283], ["W", 0.5126, 0.384, 0.0605], ["Se", 0.18, 0.0509, 0.9913], ["Se", 0.1792, 0.0503, 0.1288], ["W", 0.6811, 0.7165, 0.0599], ["Se", 0.3458, 0.3829, 0.9912], ["Se", 0.3457, 0.3838, 0.1291], ["W", 0.8449, 0.0497, 0.0604], ["Se", 0.5136, 0.7169, 0.9926], ["Se", 0.5133, 0.7171, 0.1279], ["W", 0.6788, 0.2169, 0.0605], ["Se", 0.3457, 0.8838, 0.9909], ["Se", 0.3462, 0.883, 0.1289], ["W", 0.845, 0.5512, 0.0594], ["Se", 0.5125, 0.2168, 0.9918], ["Se", 0.5119, 0.2169, 0.1293], ["W", 0.0128, 0.8848, 0.0597], ["Se", 0.6782, 0.5489, 0.9909], ["Se", 0.6794, 0.5504, 0.1292], ["W", 0.0124, 0.3836, 0.0601], ["Se", 0.6802, 0.0525, 0.9917], ["Se", 0.6779, 0.0492, 0.1291], ["Zr", 0.426, 0.9164, 0.5328], ["Zr", 0.5823, 0.2661, 0.4611], ["O", 0.753, 0.6252, 0.7285], ["Y", 0.7009, 0.7784, 0.7565], ["O", 0.7887, 0.0163, 0.59], ["O", 0.5788, 0.9726, 0.3291], ["O", 0.5287, 0.5716, 0.523], ["Zr", 0.3147, 0.4496, 0.7656], ["O", 0.8799, 0.2488, 0.7777], ["Y", 0.8974, 0.5363, 0.4107], ["O", 0.0318, 0.7048, 0.7526], ["Y", 0.1831, 0.8824, 0.4536], ["Zr", 0.5343, 0.979, 0.8086], ["Y", 0.1258, 0.4575, 0.6573], ["O", 0.5252, 0.1553, 0.8252], ["Y", 0.913, 0.6039, 0.6714], ["O", 0.3472, 0.195, 0.6004], ["O", 0.1324, 0.6648, 0.6484], ["O", 0.9421, 0.4366, 0.7111], ["O", 0.1475, 0.0692, 0.7796], ["O", 0.8133, 0.6288, 0.3367], ["O", 0.2517, 0.8697, 0.2786], ["O", 0.8751, 0.1638, 0.4948], ["Y", 0.0762, 0.6265, 0.5552], ["Y", 0.9967, 0.3979, 0.3042], ["O", 0.3467, 0.9047, 0.7859], ["O", 0.5351, 0.219, 0.2984], ["O", 0.2316, 0.9478, 0.7019], ["O", 0.6983, 0.3969, 0.7742], ["O", 0.5211, 0.4346, 0.2559], ["O", 0.4325, 0.6845, 0.2647], ["Y", 0.0223, 0.1673, 0.7684], ["O", 0.4942, 0.5739, 0.7203], ["O", 0.8952, 0.8174, 0.8038], ["O", 0.2155, 0.8563, 0.5473], ["Zr", 0.4821, 0.9472, 0.4075], ["O", 0.3335, 0.9864, 0.3856], ["O", 0.0874, 0.2539, 0.2731], ["Zr", 0.8248, 0.7781, 0.4199], ["Y", 0.3147, 0.0796, 0.3124], ["O", 0.1758, 0.29, 0.505], ["O", 0.6198, 0.729, 0.4297], ["O", 0.3067, 0.2579, 0.3505], ["O", 0.0305, 0.1656, 0.4018], ["Y", 0.1997, 0.9795, 0.6139], ["Zr", 0.2523, 0.7682, 0.7188], ["O", 0.5877, 0.9522, 0.479], ["Y", 0.2178, 0.5897, 0.4154], ["O", 0.5418, 0.5608, 0.3475], ["Zr", 0.6781, 0.1733, 0.3118], ["O", 0.5591, 0.9184, 0.8842], ["O", 0.5363, 0.7965, 0.7941], ["O", 0.1094, 0.6559, 0.3541], ["O", 0.6386, 0.3374, 0.5461], ["O", 0.9096, 0.9764, 0.7181], ["O", 0.1592, 0.3185, 0.7124], ["Zr", 0.8621, 0.2282, 0.4219], ["O", 0.8583, 0.1802, 0.3394], ["O", 0.7283, 0.7346, 0.5891], ["O", 0.7946, 0.3428, 0.4694], ["O", 0.5126, 0.2226, 0.702], ["O", 0.4106, 0.7946, 0.6816], ["O", 0.0007, 0.4161, 0.5841], ["O", 0.6042, 0.3957, 0.3985], ["O", 0.0698, 0.5954, 0.2516], ["O", 0.6377, 0.0651, 0.7381], ["Zr", 0.6398, 0.4464, 0.3164], ["Zr", 0.8591, 0.9104, 0.6335], ["O", 0.4213, 0.5161, 0.8423], ["O", 0.1638, 0.0617, 0.4655], ["O", 0.0007, 0.7869, 0.404], ["Y", 0.3557, 0.4435, 0.2979], ["O", 0.7124, 0.2005, 0.6395], ["Zr", 0.5045, 0.727, 0.8712], ["Zr", 0.2824, 0.7105, 0.2949], ["Y", 0.5014, 0.6516, 0.6334], ["O", 0.9586, 0.5175, 0.8445], ["Zr", 0.5218, 0.5194, 0.433], ["O", 0.005, 0.4103, 0.3998], ["Y", 0.8475, 0.6042, 0.8105], ["O", 0.7462, 0.5892, 0.4694], ["O", 0.5421, 0.4598, 0.6233], ["O", 0.3269, 0.4669, 0.4231], ["O", 0.9802, 0.8254, 0.6603], ["Zr", 0.0288, 0.447, 0.7908], ["Zr", 0.7415, 0.276, 0.7215], ["O", 0.0683, 0.6276, 0.4687], ["O", 0.2125, 0.511, 0.3222], ["O", 0.0845, 0.9876, 0.3092], ["O", 0.3051, 0.6462, 0.8796], ["Y", 0.6002, 0.9742, 0.6509], ["Zr", 0.5805, 0.4426, 0.7134], ["Zr", 0.0326, 0.8893, 0.7419], ["O", 0.3968, 0.7556, 0.3666], ["Zr", 0.7007, 0.5562, 0.5541], ["O", 0.2146, 0.5733, 0.7454], ["Y", 0.3483, 0.3696, 0.5579], ["O", 0.7979, 0.3876, 0.3305], ["O", 0.7998, 0.9564, 0.2669], ["Zr", 0.5386, 0.2419, 0.6186], ["Zr", 0.2308, 0.2449, 0.4294], ["Zr", 0.9643, 0.0674, 0.3257], ["O", 0.1429, 0.3644, 0.8175], ["O", 0.4515, 0.0752, 0.4828], ["O", 0.5004, 0.814, 0.576], ["O", 0.3001, 0.4985, 0.6101], ["O", 0.6445, 0.1591, 0.4015], ["O", 0.8602, 0.8813, 0.4873], ["O", 0.7173, 0.4147, 0.6635], ["O", 0.6728, 0.6909, 0.86], ["Y", 0.0074, 0.085, 0.5154], ["Y", 0.0315, 0.7684, 0.3108], ["Y", 0.8161, 0.2583, 0.5569], ["O", 0.8871, 0.6075, 0.5783], ["O", 0.0446, 0.0322, 0.5956], ["O", 0.8186, 0.8996, 0.3633], ["Y", 0.603, 0.7897, 0.3233], ["O", 0.3305, 0.8003, 0.4629], ["Y", 0.6521, 0.82, 0.5157], ["O", 0.6722, 0.8349, 0.6757], ["O", 0.8107, 0.2377, 0.2429], ["O", 0.4636, 0.0366, 0.6023], ["O", 0.4296, 0.3228, 0.474], ["Y", 0.355, 0.1162, 0.764], ["O", 0.4037, 0.3343, 0.7629], ["H", 0.7881, 0.0065, 0.2376], ["H", 0.0653, 0.2309, 0.2347], ["H", 0.0655, 0.599, 0.2121], ["H", 0.7897, 0.2778, 0.2123], ["H", 0.5958, 0.2502, 0.8208], ["H", 0.4779, 0.4768, 0.8493], ["H", 0.2546, 0.5483, 0.8768], ["H", 0.7624, 0.7668, 0.8676]]}, "definitions": "The barrier for holes is the channel's valence edge less the insulator's, and that for electrons is the insulator's conduction edge less the channel's. By our own rule, the glass's valence edge passes over one filled level for every 20 anions, which in oxides usually puts it 0.2 to 0.7 eV under the highest, and with nitrogen can put it further. Its conduction edge passes over up to as many empty levels that are spread over fewer than ten atoms.", "run_times": ["r²SCAN and HSE06 on the channel in our DFT code, 2 runs (3 to 12 atoms): 24 to 45 s each on 16 vCPUs (AMD EPYC, Intel Xeon).", "melt, quench and vibrations of the glass with PET-MAD, 6 runs (99 atoms): 1,968 to 2,516 s each on 4 vCPUs (AMD EPYC).", "r²SCAN relaxation of the glass in our DFT code, 6 runs (99 atoms): 97 to 996 s each on 16 vCPUs (AMD EPYC, Intel Xeon).", "levels of the glass in our DFT code, once with HSE06 and twice with dielectric-dependent PBE0, 6 runs (99 atoms): 216 to 471 s each on 16 vCPUs (AMD EPYC, Intel Xeon).", "melt and quench of the film with PET-MAD, 16 runs (133 atoms): 1,495 to 4,224 s each on 4 vCPUs (AMD EPYC).", "relaxation of the sheet on the film with PET-MAD and D3, 16 runs (169 atoms): 485 to 996 s each on 4 vCPUs (AMD EPYC).", "r²SCAN+rVV10 relaxation of the stack in our DFT code, 16 runs (169 atoms): 69 to 184 s each on 16 vCPUs (AMD EPYC, Intel Xeon)."]}